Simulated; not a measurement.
{"formula": "KSrY(BO3)2", "space_group": "P2_1/m", "property": "spin–orbit splittings at the band edges", "method": {"name": "r²SCAN with spin–orbit coupling", "program": "dft", "known_error": "In our tests on 11 semiconductors with no atom heavier than tellurium, r²SCAN's split-off energies were typically 5% under the measured ones (in Carrier and Wei, arXiv:cond-mat/0403409), while its gaps are usually too narrow, and its spin splittings have had only one test against measurement (Sakano et al., arXiv:1205.3005)."}, "notes": ["The bands, and so the gap, were made self-consistent with spin–orbit coupling, with no atom moved.", "The crystal has an inversion, which with time reversal keeps every level twofold, so no band's spins are split.", "The remaining notes are on the crystal's structure and ground state.", "The gap in r²SCAN is typically 20 to 30% too narrow, by our tests."], "structure": {"cell": {"a": 6.575, "b": 5.367, "c": 8.527, "beta": 105.33}, "sites": [["K", "2e", 0.1642, 0.25, 0.0271], ["Sr", "2e", 0.3225, 0.25, 0.4547], ["Y", "2e", 0.7388, 0.25, 0.2446], ["B", "2e", 0.5783, 0.25, 0.8243], ["B", "2e", 0.9154, 0.25, 0.6484], ["O", "2e", 0.7037, 0.25, 0.9808], ["O", "2e", 0.744, 0.25, 0.5136], ["O", "4f", 0.0012, 0.526, 0.2867], ["O", "4f", 0.4877, 0.5292, 0.257]], "relaxed_in": "r²SCAN", "starting_structure": "a calculated one from the Open Quantum Materials Database"}, "values": {"r²SCAN_gap_without_the_coupling_eV": 4.65, "r²SCAN_gap_with_the_coupling_eV": 4.65, "valence_top_at": "Γ", "conduction_bottom_at": "Γ", "valence_spin_splitting_meV": 0, "valence_spin_splitting_coefficient_α_eV_Å": 0, "conduction_spin_splitting_meV": 0, "conduction_spin_splitting_coefficient_α_eV_Å": 0}, "ground_state": {"method": "r²SCAN", "program": "dft", "energy_above_hull_meV_per_atom": 0, "magnetic_order": "none"}, "notes_on_the_results": {"notes": ["Without the coupling, neither edge is a threefold level that lies clear of the other bands, so no split-off energy is given."]}, "run_times": {"this_property": ["r²SCAN+SOC single point with band energies (22 atoms, 36 k-points, with a search for the band edges over many further k-points): 18 s on 16 vCPUs (Intel Xeon)."]}}